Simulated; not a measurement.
{"step": "HI* + O* → OH* + I*", "face": "NiAl(100)", "about": "Part of a network of reactions for the thermal atomic layer deposition of NiAl on itself. The slab was cut from the crystal at rev-vdW-DF2's lattice (a = 2.881 Å), and is 8.6 Å thick, with its lowest 57% of atoms held and Al outermost. In rev-vdW-DF2 its surface energy is 26% above that of the lowest face that was tried, (110), at chemical potentials midway between those of the film's equilibria with its two neighbouring solids. In rev-vdW-DF2's tests of this slab with Cl, CO and an adatom, a finer k-mesh than the energies' moved an energy of adsorption by up to 0.02 eV (1.4%), a wider cell (where the site was the same) by 0.007 eV (0.4%), and more held layers by 0.03 eV (1.9%), where the percentages are of those energies' mean size.", "method": "Plane-wave PAW DFT in our DFT code. rev-vdW-DF2 made the structures and vibrations, from starts that learned potentials proposed, and r²SCAN+rVV10, optB88-vdW and RPBE are single points on those structures. optB88-vdW is close kin to rev-vdW-DF2, so their agreement shows little, and RPBE has no dispersion, so it binds large fragments too weakly. A star marks what is adsorbed. Each fragment is alone in its cell on a clean face, where a film that grows is crowded and rough. Energies are electronic, with no zero-point energy unless they say so. The slab is Al48Ni36, with its lowest 48 atoms held, in a cell of 1.00 nm² by 25 Å, with a dipole correction. Its k-mesh is 2×2 shifted for structures and 3×3 shifted for energies, which are extrapolated from a Gaussian smearing of 0.2 eV. Each energy had a search for lower electronic states. rev-vdW-DF2's also tested for a magnet, and the other methods have spin only where it found one. Wavenumbers are with the slab held still, so by the reduced mass the stretch of a bond to one of its atoms is too low, by up to about half where that atom is much the lighter. Reactants and products are each at their lowest found, and apart, from runs that aren't among those timed here. Atoms count as bonded within 1.22 times the sum of their covalent radii plus 0.1 Å, and hollows of different stacking aren't told apart.", "search": "The learned potential PET-MAD began 36 scans and 80 guesses with the bonds half made, and refined the lowest. DFT tried 1 of the lowest paths, and a lower one may exist. Moves between sites and conformers are taken to be faster than the step. One calculator jumped between all these structures, which is the likely cause of any warning on its trajectory's energy.", "known_errors": ["Against 15 barriers of small molecules on Ru, Rh, Ir and NiAl, derived from measurements (three are those of functionals that match molecular beams, one of them RPBE), the mean absolute error was 0.41 eV (46% of the mean size) in rev-vdW-DF2, 0.50 (55%) in r²SCAN+rVV10, 0.35 (39%) in optB88-vdW and 0.16 (18%) in RPBE. On average rev-vdW-DF2 put the 7 from the gas 0.56 eV (77%) too low, the 5 splittings on the surface 0.29 eV (31%) too low and the 3 recombinations 0.28 eV (22%) too high. In rev-vdW-DF2, 29 differences between them of over 0.2 eV (0.87 on average) were 58% off, and 86% had the right sign. So rev-vdW-DF2 missed our pass mark (0.2 eV and 25%, with differences under 50% off and 85% right in sign). RPBE met it. Trends between faces are barely tested. No measured case had a halogen, a precursor or a large ligand, or was on Mo or a silicide.", "A random 162 steps were searched again on PET-MAD alone, about three times as hard and from another seed. In rev-vdW-DF2 its top was over 0.1 eV lower (about 14% of a typical barrier) in 24, and that much higher in 11. Only 10 of the lower ones were converged saddles that lead to the products, and those were at most 0.5 eV lower.", "As a test of the program alone, VASP made r²SCAN+rVV10 single points on the same structures for 1099 steps of smaller fragments without spin. Its barriers differed from our DFT code's by a mean 0.004 eV (0.6% of their mean size), and by at most 0.03."], "outcome": "On the lowest proposed path DFT found no saddle, and its start relaxed straight to the products. The top is no stationary point: DFT relaxed it with its reacting coordinates held where PET-MAD's path was highest, and with springs on any other bond within the adsorbate that was about to part.", "reaction_energy_eV": {"rev-vdW-DF2": -1.99, "r²SCAN+rVV10": -2.28, "optB88-vdW": -1.91, "RPBE": -1.88, "range": "0.40 eV, 20% of their mean size (0.37 eV without RPBE)", "signs": "agree"}, "in_rev-vdW-DF2": {"apart": {"HI*": "no bond to the slab", "O*": "O to 2 Al", "I*": "I to 2 Al", "OH*": "O to 2 Al"}, "along_the_path": {"top": {"eV_against_the_top_on_the_structures_mesh": 0.0, "parting_I1–H2_Å": 1.6, "forming_H2–O3_Å": 2.55, "bonded": "I to 1 Al; O to 2 Al"}, "after": {"eV_against_the_top_on_the_structures_mesh": -1.75, "parting_I1–H2_Å": 2.57, "forming_H2–O3_Å": 0.99, "bonded": "I to 1 Al; O to 2 Al"}}, "at_the_top": {"bonds_to_the_slab_Å": {"I1–Al(s)": [2.94], "O3–Al(s)": [1.77, 1.77]}, "own_bonds_Å": {"I1–H2": 1.6}, "bader_charge_e": -1.69, "bader_charges_e": {"I1": -0.02, "H2": -0.01, "O3": -1.66}, "work_function_eV": {"clean": 4.22, "with_it": 3.91}, "largest_move_of_a_slab_atom_Å": 0.19, "wavenumbers_cm-1": "333i 292i 33 50 53 181 522 528 2284", "structure_Å": "I1 0.00 0.00 2.88; H2 1.58 -0.19 3.11; O3 3.35 -0.53 1.31; Al(s) 0.16 -0.05 -0.05; Al(s) 2.66 -1.65 0.12; Al(s) 4.10 0.57 0.13"}}, "notes": ["In rev-vdW-DF2, r²SCAN+rVV10, optB88-vdW, RPBE the top lies below the reactants or the products, so the barrier is only the rise to the higher of those."], "run_times": ["a search for a fragment's poses with the learned potential PET-MAD (86 atoms): 155 s on 16 vCPUs (Intel Xeon).", "a search for a step's saddles with the learned potential PET-MAD (87 atoms): 1,310 s on 16 vCPUs (Intel Xeon).", "rev-vdW-DF2 search for a saddle and its ends in our DFT code, with the learned potential PET-MAD choosing the steps (87 atoms): 242 s on 16 vCPUs (AMD EPYC).", "rev-vdW-DF2 relaxation of a slab in our DFT code (84 atoms): 53 s on 16 vCPUs (Intel Xeon).", "rev-vdW-DF2 single point on a slab in our DFT code, with a search for lower electronic states, 3 runs (84 to 87 atoms): 25 to 677 s each on 16 vCPUs (AMD EPYC, Intel Xeon).", "r²SCAN+rVV10 single point on a slab in our DFT code, with a search for lower electronic states, 2 runs (84 to 87 atoms): 103 to 214 s each on 16 vCPUs (AMD EPYC, Intel Xeon).", "optB88-vdW single point on a slab in our DFT code, with a search for lower electronic states, 2 runs (84 to 87 atoms): 37 to 54 s each on 16 vCPUs (AMD EPYC).", "RPBE single point on a slab in our DFT code, with a search for lower electronic states, 2 runs (84 to 87 atoms): 40 to 58 s each on 16 vCPUs (AMD EPYC, Intel Xeon).", "rev-vdW-DF2 force constants of an adsorbate by finite differences in our DFT code (87 atoms): 596 s on 16 vCPUs (Intel Xeon)."]}